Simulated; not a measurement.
{"formula": "MnSnTeO6", "space_group": "P321", "property": "magnetic ordering temperature, exchange couplings and magnons", "method": {"name": "r²SCAN+U (U = 1.7 eV on Mn) fit to collinear orders' energies, with a classical Monte Carlo", "program": "The DFT code and UppASD 6.0.2", "known_error": "On oxides and fluorides with a U it was mostly too low, and came within a quarter of the measured ordering temperature for 7 of 9 in our first test but only 1 of 11 in a second, where it gave 0.1 to 2 times the measured one, and it was far too high for a ferromagnetic iodide."}, "notes": ["These values belong to the calculated collinear order, which may well not be the real one, and another order would have others.", "The couplings are from the energies of collinear orders, with the relaxed crystal held. 14 runs were made, in cells of up to 54 atoms. The k-meshes have 16 to 36 points.", "The model leaves out anisotropy, which can hold a collinear order against a small gain.", "The Curie–Weiss temperature is much rougher than an ordering temperature, and can have the wrong sign where couplings compete.", "A coupling's neighbours are the number of such pairs that an atom of its first site has, on average.", "With the same couplings, quantum spins S would have mean-field and Curie–Weiss temperatures (S + 1)/S times as large as these classical ones.", "With a U the couplings and magnons may still be too strong. Classical spins order too low, which can hide that in the temperature.", "The values leave out spin–orbit coupling.", "The remaining notes are on the crystal's structure and ground state.", "In our tests on oxides of divalent Mn or Ni, the gap in r²SCAN with a U was mostly too narrow, by up to 1.8 eV.", "r²SCAN+U can choose the wrong magnetic order, or give one to a crystal that really has none."], "caution": "Some of these results are doubtful; see the notes after them.", "structure": {"cell": {"a": 8.827, "c": 4.809}, "sites": [["Mn", "3e", 0.3722, 0, 0], ["Sn", "3f", 0.7006, 0, 0.5], ["Te", "1a", 0, 0, 0], ["Te", "2d", "1/3", "2/3", 0.4913], ["O", "6g", 0.0951, 0.2073, 0.2249], ["O", "6g", 0.1254, 0.5908, 0.2712], ["O", "6g", 0.2243, 0.4548, 0.7144]], "relaxed_in": "r²SCAN+U (U = 1.7 eV on Mn)", "starting_structure": "a calculated one from the Open Quantum Materials Database"}, "values": {"curie_temperature_K": null, "mean_field_temperature_K": null, "curie_weiss_temperature_K": -27, "model_keeps_the_order": false, "magnon_bandwidth_meV": null, "mean_spins_with_what_they_induce_μB": {"Mn": 5.0}, "chief_couplings": [{"pair": "Mn–Mn", "distance_Å": 4.81, "neighbours": 2, "spins": "parallel", "J_meV": -0.28}, {"pair": "Mn–Mn", "distance_Å": 4.83, "neighbours": 4, "spins": "67% opposed", "J_meV": -0.41}, {"pair": "Mn–Mn", "distance_Å": 5.69, "neighbours": 2, "spins": "67% opposed", "J_meV": -0.22}, {"pair": "Mn–Mn", "distance_Å": 6.81, "neighbours": 4, "spins": "67% opposed", "J_meV": -0.99}, {"pair": "Mn–Mn", "distance_Å": 7.45, "neighbours": 2, "spins": "67% opposed", "J_meV": -0.1}, {"pair": "Mn–Mn", "distance_Å": 8.83, "neighbours": 4, "spins": "parallel", "J_meV": -0.04}, {"pair": "Mn–Mn", "distance_Å": 8.83, "neighbours": 2, "spins": "parallel", "J_meV": -0.01}]}, "ground_state": {"method": "r²SCAN+U", "program": "dft", "energy_above_hull_meV_per_atom": 0, "magnetic_order": "ferrimagnetic", "kind_of_order_is_decided_in_this_method": false}, "notes_on_the_results": {"notes": ["They are fitted to E = −Σ J e·e over pairs of unit vectors, so a positive J favours parallel spins. There are 7 couplings, out to 8.8 Å, which take in those of longer bonds. The fit has no separate term for 2 bonds within that reach, the shortest at 6.81 Å, so their couplings are either missing or taken in by others. The fit misses the energies by 0.00 meV per spin, where those energies span 4.7 meV per spin. One of the orders lies 0.56 meV per spin below the calculated order.", "All of one atom's couplings add up to: Mn +1.34 meV. In such a sum each counts as positive where it favours this order. In the model, parallel spins lie 4.2 meV per spin above this order, with the structure held.", "Cooled in UppASD, the model ends in a spiral or canted state, 1.7 meV per spin below this order. That gain is 71.9% of the cooled state's energy. In that state the Mn–Mn pairs at 4.83 Å that are parallel in this order have a mean cosine of −0.50, and the Mn–Mn pairs at 6.81 Å that are parallel in this order have a mean cosine of −1.00.", "In a classical Monte Carlo (UppASD) the cooled state orders at 13 K, against 18 K in mean field. Since that state isn't the collinear order that was calculated, neither of its temperatures is given as a value. In a ferrimagnet the Curie–Weiss temperature describes only the susceptibility far above the transition, and says little about the transition itself.", "The remaining notes are on the crystal's structure and ground state.", "The magnetic order is undecided, since the lowest states are too close to rank with confidence.", "The gap depends on the order: in r²SCAN+U and on the same k-points, another state, with opposed spins and no net moment, has a gap that is 0.23 eV wider."]}, "run_times": {"this_property": ["r²SCAN+U single point, 13 runs (spin-polarised): from 20 s (27 atoms, 36 k-points) to 39 s (54 atoms, 16 k-points) on 16 vCPUs (AMD EPYC), summing to 6.1 min.", "r²SCAN+U single point (27 atoms, 36 k-points, spin-polarised): 41 s on 4 vCPUs (AMD EPYC).", "UppASD, classical Heisenberg Monte Carlo temperature scan with the model's ground state (3 spins and 30 couplings per cell, supercells of some thousands of spins): 42 s on 16 vCPUs (AMD EPYC).", "Together these used 1.9 vCPU-hours."]}}